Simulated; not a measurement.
{"formula": "Ti12PtAl3", "space_group": "P4/mmm", "property": "magnetic moments under pressure", "method": {"name": "r²SCAN, from cells of slightly less and more volume with the shape and atoms relaxed, at 0 K", "program": "dft", "known_error": "In our tests of r²SCAN on three strongly magnetic metals, the net moment's fall with pressure was within 12% of the measured one in two of them, but three times too small in YFe₂, and in 29 crystals whose d ln m/d ln V was 1 or more, another meta-GGA found no magnetic order in half, and typically differed by a factor of two in the rest."}, "notes": ["The values leave out spin–orbit coupling."], "caution": "The crystal's structure or ground state is in some doubt; see the notes after the results.", "structure": {"cell": {"a": 4.001, "c": 16.419}, "sites": [["Ti", "1a", 0, 0, 0], ["Ti", "1b", 0, 0, 0.5], ["Ti", "2g", 0, 0, 0.2484], ["Ti", "4i", 0, 0.5, 0.1253], ["Ti", "4i", 0, 0.5, 0.3758], ["Pt", "1c", 0.5, 0.5, 0], ["Al", "1d", 0.5, 0.5, 0.5], ["Al", "2h", 0.5, 0.5, 0.2489]], "relaxed_in": "r²SCAN", "starting_structure": "a calculated one from the Alexandria database"}, "values": {"log_moment_slope_with_log_volume": 14.3, "hydrostatic_bulk_modulus_GPa": 119}, "ground_state": {"method": "r²SCAN", "program": "dft", "energy_above_hull_meV_per_atom": 66, "magnetic_order": "antiferromagnetic", "kind_of_order_is_decided_in_this_method": false}, "notes_on_the_results": {"notes": ["With 2% less and more volume (steps of 0.02 in ln V), and the shape and atoms relaxed, in the same magnetic order, the pressure changes by +2.49 and −2.25 GPa, which is a bulk modulus of 119 GPa. Each 1% of volume changes a by 0.32% and c by 0.37%.", "The integral of the spin density's size, which is 0.23 μB per atom, changes by −26.68% when squeezed and by +30.33% when stretched, so d ln m/d ln V is 14.25.", "The remaining notes are on the crystal's structure and ground state.", "The magnetic order is undecided, since the lowest states are too close to rank with confidence. DFT often gives a metal weak moments that the real one lacks, so this one's may not be real."]}, "run_times": {"this_property": ["r²SCAN relaxation in a fixed cell, 5 runs (16 atoms, 324 k-points, spin-polarised): from 77 s (1 step) to 4.3 min (4 steps) on 16 vCPUs (Intel Xeon), summing to 12 min."]}}